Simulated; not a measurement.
{"formula": "NaBe4SbO7", "space_group": "P6_3mc", "property": "Seebeck coefficient against doping and temperature", "of": {"carriers": "electrons"}, "method": {"name": "Boltzmann equation at a constant relaxation time, on r²SCAN's bands with spin–orbit coupling", "program": "The DFT code and BoltzTraP2 26.3.1", "known_error": "In our only tests with gaps over 1 eV in r²SCAN, on three oxides and TiCoSb, whose gaps reach 2.2 eV, it fell short of all 14 measured coefficients, typically by a third. Our checks add no k-points between the lines that a note describes, so a value can occasionally be off by several times what they show, above all where many bands cross near an edge, as in a supercell."}, "notes": ["Each mass is that of one parabolic band with as many electrons and the same conductivity or Seebeck coefficient.", "The values without an axis are for grains of all orientations side by side.", "While one sign of carrier conducts, the coefficient depends on how the relaxation time changes with energy, and not on its length. The second set of values has scattering in proportion to the density of states, which in doped crystals missed measurements by more, nearly always falling short, and sometimes had the wrong sign.", "Doping only moves the Fermi level in the static crystal's bands, which is crude at 10²¹ per cm³. Phonon drag and polarons are left out, and whether the crystal can be so doped or so heated isn't calculated.", "The remaining notes are on the crystal's structure and ground state.", "The gap in r²SCAN is typically 20 to 30% too narrow, by our tests."], "structure": {"cell": {"a": 5.434, "c": 8.86}, "sites": [["Na", "2b", "1/3", "2/3", 0], ["Be", "2a", 0, 0, 0.0646], ["Be", "6c", 0.1657, 0.8343, 0.3125], ["Sb", "2b", "1/3", "2/3", 0.6254], ["O", "2a", 0, 0, 0.2504], ["O", "6c", 0.1614, 0.8386, 0.4972], ["O", "6c", 0.4954, 0.5046, 0.2544]], "relaxed_in": "r²SCAN", "starting_structure": "a measured one from the Crystallography Open Database"}, "values": {"net_doping_per_cm3": [1e+18, 1e+19, 1e+20, 1e+21], "seebeck_coefficient_microvolt_per_K": {"300 K": [-448, -258, -119, -34], "600 K": [-575, -380, -202, -66], "900 K": [-642, -445, -255, -92]}, "seebeck_coefficient_with_scattering_by_density_of_states_microvolt_per_K": {"300 K": [-378, -187, -45, -29], "600 K": [-480, -285, -117, -50], "900 K": [-554, -357, -177, -69]}, "seebeck_coefficient_by_axis_microvolt_per_K": {"a": {"300 K": [-451, -261, -123, -36], "600 K": [-582, -386, -209, -69], "900 K": [-649, -452, -262, -95]}, "c": {"300 K": [-434, -242, -95, 10], "600 K": [-531, -335, -151, 5], "900 K": [-578, -380, -187, -9]}}, "conductivity_over_relaxation_time_1e18_per_ohm_m_s": {"300 K": [0.047, 0.46, 4.3, 32], "600 K": [0.042, 0.41, 3.9, 32], "900 K": [0.038, 0.38, 3.7, 31]}, "conductivity_over_relaxation_time_by_axis_1e18_per_ohm_m_s": {"a": {"300 K": [0.058, 0.58, 5.5, 47], "600 K": [0.054, 0.54, 5.2, 46], "900 K": [0.051, 0.51, 5.0, 44]}, "c": {"300 K": [0.023, 0.23, 1.8, 4.2], "600 K": [0.017, 0.16, 1.4, 4.0], "900 K": [0.012, 0.12, 1.0, 3.7]}}, "fermi_level_above_the_conduction_band_bottom_eV": {"300 K": [-0.07, 0.0, 0.1, 0.32], "600 K": [-0.2, -0.08, 0.06, 0.31], "900 K": [-0.36, -0.18, 0.01, 0.3]}, "conductivity_mass_in_electron_masses": {"300 K": [0.61, 0.61, 0.66, 0.87], "600 K": [0.68, 0.68, 0.72, 0.89], "900 K": [0.75, 0.75, 0.77, 0.91]}, "seebeck_mass_in_electron_masses": {"300 K": [0.7, 0.72, 0.96, 1.2], "600 K": [0.94, 0.96, 1.1, 1.1], "900 K": [1.1, 1.1, 1.1, 1.1]}, "highest_power_factor_over_relaxation_time_1e10_W_per_m_K2_s": {"300 K": 6.8, "600 K": 20, "900 K": 32}, "doping_at_that_power_factor_per_cm3": {"300 K": 3e+20, "600 K": 3e+20, "900 K": 4e+20}, "seebeck_coefficient_at_that_power_factor_microvolt_per_K": {"300 K": -80, "600 K": -130, "900 K": -151}, "with_a_coefficient_of_at_least_100_microvolt_per_K": {"highest_power_factor_over_relaxation_time_1e10_W_per_m_K2_s": {"300 K": 6.5}, "doping_at_that_power_factor_per_cm3": {"300 K": 2e+20}, "seebeck_coefficient_at_that_power_factor_microvolt_per_K": {"300 K": -100}}, "gap_of_these_bands_eV": 4.58}, "ground_state": {"method": "r²SCAN", "program": "dft", "energy_above_hull_meV_per_atom": 0, "magnetic_order": "none"}, "notes_on_the_results": {"notes": ["The bands have a gap of 4.58 eV, against a gap of 4.57 eV without spin–orbit coupling.", "Within 0.3 eV of their bottom, the conduction bands have minima at Γ (one valley) and at Γ (one valley, 0.09 eV higher).", "The sums count the calculated bands' states within 1.2 eV of the band edges, with BoltzTraP2's limit on the Fermi function's argument (fd._FD_XMAX) set to 60. For the second set, our script finds the mean squared velocity at each energy in bins of 0.005 meV, on up to eight randomly shifted k-meshes.", "BoltzTraP2 interpolated the bands from 99 k-points that symmetry leaves distinct, and misses further points near the edges by about 4 meV. The crystal's lattice planes lie up to 8.9 Å apart, so each k-point near a band edge was put on a line of 20 across the zone, at right angles to those planes. As a check, the sums were repeated with lines of half as many, and with a Fourier series that is smoother from one line to the next, each time with other random shifts. That changes the given tables of Seebeck coefficients and conductivities by 1% or less, with a coefficient's size taken as at least 86 μV/K and at most 500.", "The highest power factor is sought among the dopings of 10¹⁷ to 10²¹ per cm³ that give the coefficient the carriers' own sign, and leave the Fermi level within 0.5 eV of the gap. At 300 K its coefficient is under 100 μV/K in size, so the carriers' own conduction of heat would leave a poor thermoelectric."]}, "run_times": {"this_property": ["r²SCAN+SOC single point with band energies, 2 runs (26 atoms, 75 k-points): 16 s (bands at 24 k-points) and 23 s (bands at 41 k-points) on 16 vCPUs (AMD EPYC).", "r²SCAN+SOC single point with band energies (26 atoms, 75 k-points, bands at 72 k-points): 85 s on 16 vCPUs (Intel Xeon).", "BoltzTraP2, band interpolation and Boltzmann transport, 3 runs (26 atoms, 26 bands): from 62 s to 87 s (both of those: 99 irreducible k-points) on 4 vCPUs (AMD EPYC), summing to 3.7 min.", "BoltzTraP2, band interpolation and search for valleys (26 atoms, 26 bands, 33 irreducible k-points): 3 s on 4 vCPUs (AMD EPYC).", "Together these used 48 vCPU-minutes."]}}